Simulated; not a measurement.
{"formula": "C10H13N5O4", "space_group": "P2_1", "property": "band gap", "method": {"name": "HSE06, without phonons or spin–orbit coupling, but for the values that name the coupling", "program": "dft", "known_error": "In our tests on crystals of molecules or rare-gas atoms, HSE06's gap was 2 to 4.6 eV narrower than our G₀W₀'s and 3.8 narrower than one measured band gap, though 0.3 above one edge of absorption."}, "notes": ["HSE06's band edges were sought on its k-mesh, at points where the ground state's bands lie at or near their edges, and where its own levels pointed to a narrower gap. So a place that symmetry doesn't fix is usually taken from those bands, and is only rough.", "Coordinates of k are in the reciprocal axes of the conventional cell."], "values": {"band_gap_eV": 4.73, "gap_type": "indirect, but nearly direct", "valence_top_at": "zone-boundary point k = (0.5, 0, 0)", "conduction_bottom_at": "near k = (0.1, 0.06, 0.28)", "least_direct_gap_eV": 4.75, "least_direct_gap_at": "near k = (0.14, 0, 0.03)", "band_gap_with_spin_orbit_eV": 4.73}, "structure": {"cell": {"a": 4.394, "b": 11.339, "c": 11.431, "beta": 90.91}, "sites": [["C", "2a", 0.0354, 0, 0.4183], ["C", "2a", 0.1881, 0.9588, 0.3103], ["C", "2a", 0.3285, 0.7061, 0.9679], ["C", "2a", 0.3273, 0.78, 0.7661], ["C", "2a", 0.3657, 0.8605, 0.2921], ["C", "2a", 0.3407, 0.2965, 0.8873], ["C", "2a", 0.3541, 0.4558, 0.2895], ["C", "2a", 0.3483, 0.3684, 0.0885], ["C", "2a", 0.446, 0.7598, 0.3693], ["C", "2a", 0.4527, 0.3685, 0.2003], ["H", "2a", 0.0089, 0.1723, 0.397], ["H", "2a", 0.0995, 0.9425, 0.4913], ["H", "2a", 0.0728, 0.6405, 0.8313], ["H", "2a", 0.1149, 0.3358, 0.8852], ["H", "2a", 0.2128, 0.4958, 0.5926], ["H", "2a", 0.1859, 0.1825, 0.5743], ["H", "2a", 0.1784, 0.5137, 0.2532], ["H", "2a", 0.1871, 0.4337, 0.0562], ["H", "2a", 0.2651, 0.4107, 0.3661], ["H", "2a", 0.3045, 0.6841, 0.3436], ["H", "2a", 0.3874, 0.7823, 0.4594], ["H", "2a", 0.333, 0.2101, 0.8469], ["H", "2a", 0.4529, 1.0097, 0.6809], ["O", "2a", 0.1273, 0.1169, 0.4467], ["O", "2a", 0.2191, 0.6435, 0.0433], ["O", "2a", 0.2189, 0.7712, 0.6657], ["O", "2a", 0.2403, 0.2336, 0.6411], ["N", "2a", 0.1768, 0.0216, 0.2093], ["N", "2a", 0.2351, 0.7045, 0.8532], ["N", "2a", 0.339, 0.9693, 0.1297], ["N", "2a", 0.4518, 0.871, 0.1793], ["N", "2a", 0.4431, 0.2877, 0.0072]], "relaxed_in": "r²SCAN+rVV10", "starting_structure": "a measured one from the Crystallography Open Database"}, "ground_state": {"method": "r²SCAN+rVV10", "program": "dft", "energy_above_hull_meV_per_atom": 232, "band_gap_eV": 3.83, "magnetic_order": "none"}, "notes_on_the_results": {"notes": ["Spin–orbit coupling doesn't change the gap in r²SCAN on this structure, and so is taken not to change HSE06's.", "The remaining notes are on the crystal's structure and ground state.", "Its volume ends 5% smaller than in the measured structure from which it began. The calculation leaves out thermal and zero-point expansion."]}, "run_times": {"this_property": ["HSE06 single point with band energies (64 atoms, 12 k-points, bands at 10 k-points): 44 s on 16 vCPUs (AMD EPYC).", "r²SCAN single point, 2 runs (64 atoms): 15 s (20 k-points) and 46 s (84 k-points) on 16 vCPUs (Intel Xeon).", "r²SCAN single point with band energies, 3 runs (64 atoms, 20 k-points): from 28 s (bands at 81 k-points) to 57 s (bands at 70 k-points) on 16 vCPUs, summing to 1.9 min.", "r²SCAN+SOC single point with band energies (64 atoms, 20 k-points, with a search for the band edges over many further k-points): 2.2 min on 16 vCPUs (AMD EPYC).", "Together these used 95 vCPU-minutes.", "Of these, the runs added for a study of the band edges with spin–orbit coupling (methods run: r²SCAN, r²SCAN+SOC) used 83 vCPU-minutes.", "A calculation may also rest on runs that weren't added for it."]}}